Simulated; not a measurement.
{"subject": "Segregation of O to the coincidence interface of Cu(111) with N-terminated wurtzite AlN(000-1)", "series": ["Guests at the coincidence interface of Cu(111) with N-terminated wurtzite AlN(000-1), in which the guest changes", "O at the interfaces of Cu (fcc), in which the other material or the faces that meet changes"], "method": "Plane-wave PAW r²SCAN, at a cutoff of 540 eV, with no spin–orbit coupling, zero-point energy or entropy. The periodic cell has 160 sites and one guest for every 0.72 nm² of the interface, 9.1 Å from its images. Its size is fixed, and its second interface, whose atoms are held, is 14.5 Å away across the Cu. The learned potential PET-MAD proposed forms at the interface from 66 starts. r²SCAN relaxed 7 of those forms, mostly the likeliest to be lowest. The perfect crystal, in a cell of 108 sites, was searched likewise. The starts had the guest both on sites and in holes, and an atom that it replaces goes to the perfect crystal. A guest beside a vacancy wasn't tried, and a large one may lie lower there. Nor was it tried on the sites of the AlN or inside that, where it may lie lower. Relaxations ran to 0.015 eV/Å, looser than the program's default, on 6 k-points with a Gaussian smearing of 0.25 eV. Each energy is a single point on 34 k-points, at a smearing of 0.15 eV, with a search for lower electronic states, extrapolated to no smearing. In those the program solves a few k-points and interpolates to the rest, which isn't its default, and the search's trials take a coarser mesh. The other cells' meshes are about as dense. The other methods are such single points on r²SCAN's lowest structures, scaled to their own volume of Cu: PBEsol (510 eV, lengths × 0.9964) and RPBE (510 eV, lengths × 1.0269). Neighbours are an element's atoms up to 1.25 times as far as its nearest. A segregation energy is a form's energy less that of the guest's lowest form in the perfect crystal, so a negative one means that the interface binds it. Whether the guest would dissolve or precipitate isn't tested.", "known_errors": "In our tests on 6 cases at interfaces, twice the area moved the lowest segregation energy by 0.04 eV on average (8% of the mean size, and at most 0.11 eV), and the change in the work of separation by 0.07 eV on average (8% of the mean size, and at most 0.18 eV). Harder searches on other potentials found a form over 0.05 eV lower, in the bulk or at the interface, in none of 20 random cases, and on the faces in 4 of 20. None of those tests had a compound wire or SiO2. ", "lab_check": "Too few measurements could be compared to pass or fail our segregation energies at interfaces. Against the only one, a loosely measured enthalpy at Al's interface with Al₂O₃, r²SCAN bound the guest too weakly, by 57% of the measured size.", "clean_interface": {"method": "r²SCAN", "surface_cells_of_wire_and_partner": [13, 9], "angle_between_their_shortest_lattice_vectors_deg": 13.9, "wire_strain_percent": 0, "partner_principal_strains_percent": [-2.2, -2.2], "wire_thickness_A": 14.5, "partner_thickness_A": 10.3, "wire_atoms_in_a_full_layer": 13, "wire_atoms_added_at_the_interface": -3, "wires_outer_layers": [{"atoms": 10, "spacing_from_the_partners_first_layer_A": 1.85}], "pairs_across_the_interface": {"Cu-Al": {"shortest_A": 2.76, "within_3.04_A": {"pairs_per_nm2": 25.0, "mean_A": 2.9}}, "Cu-N": {"shortest_A": 1.92, "within_2.44_A": {"pairs_per_nm2": 16.7, "mean_A": 2.06}}}, "work_of_parting_one_layer_within_the_wire_J_m2": 3.4, "found_by": "learned potentials' searches over translations and the number of the wire's atoms, with the lowest forms relaxed in r²SCAN. The orientation and termination were chosen, and the interface was kept sharp."}, "doubts": ["Some of these results are doubtful; see the notes after them."], "in_the_perfect_crystal": [{"form": "interstitial", "r²SCAN": {"nearest_site_of_the_clean_cell_A": 1.79, "guest_to_neighbours_A": {"Cu": [1.96, 1.96, 1.96, 1.96, 1.97, 1.97]}, "guest_Voronoi_volume_A3": 7.6, "largest_move_of_the_host_A": 0.18, "guest_Bader_charge_e": -1.17}}, {"form": "in place of Cu", "r²SCAN": {"site_without_the_guest": {"neighbours": "12 Cu at a mean 2.53 Å", "Voronoi_volume_A3": 11.4}, "guest_off_that_site_A": 0.98, "guest_to_neighbours_A": {"Cu": [2.0, 2.0, 2.0, 2.01]}, "guest_Voronoi_volume_A3": 10.8, "largest_move_of_the_host_A": 0.07, "guest_Bader_charge_e": -1.06, "above_the_lowest_eV": 0.28}}], "at_the_interface": [{"form": "on a site of N, whose atom it has pushed into a hole, 0.9 Å from the plane, towards the AlN", "such_places_per_nm2": 4.17, "note": "The guest or the wire has displaced an atom of the other material, so the interface is no longer sharp.", "r²SCAN": {"site_without_the_guest": {"neighbours": "3 Al at a mean 1.84 Å and 1 Cu at a mean 1.92 Å", "Voronoi_volume_A3": 9.7}, "guest_to_neighbours_A": {"Al": [1.84, 1.84, 1.86], "Cu": [2.14]}, "guest_Voronoi_volume_A3": 10.6, "largest_move_of_the_host_but_for_the_pushed_atom_A": 0.51, "guest_Bader_charge_e": -1.72, "segregation_energy_eV": -2.29}}, {"form": "interstitial, 1.7 Å from the plane", "such_places_per_nm2": 4.17, "r²SCAN": {"nearest_site_of_the_clean_cell_A": 1.58, "guest_to_neighbours_A": {"Cu": [1.95, 1.96, 2.04, 2.05, 2.16]}, "guest_Voronoi_volume_A3": 10.3, "largest_move_of_the_host_A": 0.76, "guest_Bader_charge_e": -1.08, "segregation_energy_eV": -0.96}}, {"form": "interstitial, 1.8 Å from the plane", "such_places_per_nm2": 4.17, "r²SCAN": {"nearest_site_of_the_clean_cell_A": 1.64, "guest_to_neighbours_A": {"Cu": [1.91, 1.96, 1.97, 2.02]}, "guest_Voronoi_volume_A3": 10.4, "largest_move_of_the_host_A": 0.43, "guest_Bader_charge_e": -1.07, "segregation_energy_eV": -0.84}}, {"form": "interstitial, 1.5 Å from the plane", "such_places_per_nm2": 4.17, "r²SCAN": {"nearest_site_of_the_clean_cell_A": 1.82, "guest_to_neighbours_A": {"Cu": [1.95, 2.0, 2.04, 2.04, 2.08]}, "guest_Voronoi_volume_A3": 9.6, "largest_move_of_the_host_A": 0.37, "guest_Bader_charge_e": -1.09, "segregation_energy_eV": -0.8}}, {"form": "interstitial, 1.6 Å from the plane", "such_places_per_nm2": 4.17, "r²SCAN": {"nearest_site_of_the_clean_cell_A": 1.81, "guest_to_neighbours_A": {"Cu": [1.94, 1.98, 2.02, 2.05, 2.06]}, "guest_Voronoi_volume_A3": 9.3, "largest_move_of_the_host_A": 0.37, "guest_Bader_charge_e": -1.09, "segregation_energy_eV": -0.76}}, {"form": "in place of Cu, 1.8 Å from the plane", "such_places_per_nm2": 1.39, "r²SCAN": {"site_without_the_guest": {"neighbours": "3 N at a mean 2.41 Å, 6 Cu at a mean 2.50 Å and 3 Al at a mean 2.88 Å", "Voronoi_volume_A3": 13.0}, "guest_off_that_site_A": 0.98, "guest_to_neighbours_A": {"Cu": [1.95, 1.97, 1.99, 2.22, 2.27]}, "guest_Voronoi_volume_A3": 11.5, "largest_move_of_the_host_A": 0.37, "guest_Bader_charge_e": -1.05, "segregation_energy_eV": -0.73}}], "lowest_form": {"segregation_energy_eV": {"r²SCAN": -0.96, "PBEsol": -1.06, "RPBE": -0.87}, "agreement": "The methods agree on the sign. In r²SCAN, PBEsol and RPBE the interface binds the guest. They span 0.19 eV, or 18% of the largest."}, "structure": {"about": "The lowest form at the interface, relaxed in r²SCAN, in Å, from the guest outwards. The interface is normal to z.", "cell": [[8.849, 2.19, 0.0], [-6.321, 6.569, 0.0], [0.0, 0.0, 24.717]], "atoms": "O 0.00 0.00 0.00; Cu 0.10 -1.48 -1.26; Cu -1.29 0.80 -1.24; Cu 1.29 0.91 -1.29; Cu -1.38 -1.33 0.74; Cu 2.02 -0.13 0.74; Cu -1.04 2.33 0.74; N 1.46 -0.21 2.62; Cu 1.45 2.60 0.77; Al -0.25 0.28 3.10; N -1.53 -0.95 2.63; Cu 2.61 -1.39 -1.32; Cu -2.59 -1.44 -1.31; Cu 0.08 3.09 -1.28; N -0.70 1.99 2.62; Cu 0.22 -3.44 0.75; Cu -1.21 -0.67 -3.32; Cu 1.32 -0.65 -3.33; Cu 0.04 1.54 -3.34; Cu -1.19 -3.53 -1.28; Cu 3.74 0.82 -1.22; Cu -3.75 0.75 -1.26; Cu -2.44 2.98 -1.26; Cu 1.42 -3.59 -1.31; Al 1.82 -1.91 3.16; N 0.55 -3.13 2.62; Cu -3.62 2.09 0.75; Al 2.69 1.00 3.21; Al -1.12 -2.64 3.22; Cu 3.70 -2.17 0.74; N 2.26 2.69 2.59; Cu 0.09 -2.85 -3.33; Cu -2.47 1.52 -3.31; Cu 2.57 1.55 -3.32; Al -3.19 -0.42 3.16; Al 0.56 3.19 3.22; N -3.68 1.27 2.56; Al -2.38 2.47 3.20; Cu 4.88 0.13 0.77; N 3.52 -2.39 2.65; Cu -2.46 -2.87 -3.36; Cu -3.75 -0.66 -3.34; N -0.27 0.29 5.06; Cu -5.03 0.12 0.88; Cu 2.61 -2.83 -3.37; N 4.39 0.55 2.62; Cu 3.86 -0.64 -3.34; Cu -1.20 3.73 -3.34; Cu 1.33 3.72 -3.35; Cu 0.08 0.07 -5.40; Cu 5.08 -1.38 -1.24; N 1.82 -1.91 5.09; Al 1.41 -0.20 5.67; N 2.68 1.02 5.11; N -1.12 -2.63 5.13; Al 4.78 -1.17 3.22; Cu -1.18 -2.11 -5.40; Cu -2.45 0.07 -5.39; Al -1.54 -0.92 5.68; Cu 1.34 -2.11 -5.41; Cu -1.19 2.26 -5.39; Cu 2.61 0.07 -5.39; Cu 1.34 2.25 -5.40; N -3.22 -0.43 5.09; Al -0.70 1.98 5.69; N 0.57 3.20 5.12; N -2.39 2.47 5.10; Cu -4.99 1.53 -3.36; Cu -6.23 0.89 -1.26; Al -5.35 1.75 3.20; Al 0.56 -3.12 5.70; Al 2.25 2.72 5.71; Cu 6.47 -1.79 0.77; Al -3.65 1.26 5.70; Cu -3.71 2.26 -5.39; Cu 3.87 -2.11 -5.41; N 4.77 -1.17 5.12; Al 3.51 -2.39 5.70; N 6.46 -1.67 2.69; Al 4.37 0.54 5.70; Cu -4.98 0.07 -5.39; Cu 5.14 0.08 -5.40; N -5.34 1.74 5.10; Cu -1.17 0.79 -7.46; Cu 0.09 -1.39 -7.49; Cu 1.36 0.79 -7.46; N 1.40 -0.20 7.60; N -1.55 -0.92 7.60; N -0.71 1.99 7.61; Cu -2.43 -1.39 -7.46; Cu 0.10 2.98 -7.45; Cu 2.61 -1.39 -7.47; Al -0.28 0.29 8.19; N 0.56 -3.12 7.61; Cu -3.70 0.79 -7.45; Cu -1.16 -3.58 -7.47; Cu -2.44 2.98 -7.45; Cu 1.35 -3.59 -7.47; N 2.24 2.72 7.62; Cu 3.89 0.80 -7.45; N -3.66 1.27 7.61; Cu -6.24 2.27 -5.40; Al 1.82 -1.90 8.20; Cu 6.40 -2.12 -5.41; Al -1.13 -2.62 8.19; Al 2.67 1.02 8.20; N 3.51 -2.39 7.61; Al 6.46 -1.66 5.71; N 4.36 0.54 7.61; Al -3.23 -0.43 8.20; Al 0.56 3.21 8.21; Al -2.39 2.48 8.21; Cu 5.15 -1.39 -7.45; Al 4.77 -1.17 8.21; Cu 0.11 1.51 -9.50; Cu -1.16 -0.68 -9.56; Cu 1.37 -0.66 -9.56; Cu -6.22 0.79 -7.45; Cu -2.43 1.51 -9.49; Al -5.34 1.75 8.21; Cu 0.12 -2.86 -9.56; Cu 2.65 1.52 -9.51; N -0.28 0.30 10.11; N 6.45 -1.66 7.62; Cu -2.41 -2.85 -9.51; Cu -3.69 -0.67 -9.52; Cu -1.15 3.71 -9.47; Cu 2.63 -2.85 -9.51; Cu 1.39 3.70 -9.49; Cu 3.90 -0.65 -9.50; N 1.81 -1.90 10.11; N -1.14 -2.61 10.11; N 2.66 1.03 10.12; N -3.24 -0.43 10.12; N 0.56 3.23 10.13; N -2.40 2.48 10.13; Cu -4.95 1.51 -9.52; Al 1.40 -0.20 10.75; Al -1.55 -0.91 10.75; Al -0.70 2.00 10.74; Al 0.54 -3.11 10.75; N 4.75 -1.16 10.13; Al 2.25 2.73 10.77; Al -3.67 1.26 10.77; Al 3.49 -2.39 10.74; N -5.35 1.76 10.12; Al 4.33 0.55 10.77; Cu 0.11 0.06 -11.67; Cu -1.15 2.25 -11.51; Cu 1.38 2.23 -11.57; Cu -2.41 0.07 -11.63; Cu -1.13 -2.16 -11.67; Cu 2.68 0.06 -11.63; Cu 1.41 -2.12 -11.67; Cu 3.94 -2.13 -11.51; Cu -3.67 2.26 -11.57; Al 6.45 -1.63 10.74; Cu -4.93 0.05 -11.64; Cu 5.21 0.05 -11.57; Cu -6.20 2.23 -11.63; Cu 6.45 -2.15 -11.51"}, "notes_on_the_results": {"doubts": ["A form at the interface that relaxed about 1.3 eV lower isn't counted, since in it the materials mixed."]}, "run_times": ["relaxations with the learned potential PET-MAD, which propose the guest's sites, 2 runs (108 to 160 atoms): 90 to 578 s each on 16 vCPUs (AMD EPYC).", "r²SCAN relaxation, 14 runs (108 to 161 atoms): 102 to 1,711 s each on 8 vCPUs (AMD EPYC, Intel Xeon).", "r²SCAN single point, with a search for lower electronic states, in the DFT code, 3 runs (108 to 109 atoms): 39 to 44 s each on one H200.", "PBEsol stresses of the perfect crystal, for its lattice, in the DFT code (1 atoms): 4 s on 16 vCPUs (AMD EPYC).", "PBEsol single point, with a search for lower electronic states, in the DFT code, 2 runs (108 to 109 atoms): 24 to 27 s each on one H200.", "RPBE stresses of the perfect crystal, for its lattice, in the DFT code (1 atoms): 5 s on 16 vCPUs (AMD EPYC).", "RPBE single point, with a search for lower electronic states, in the DFT code, 2 runs (108 to 109 atoms): 30 s each on one H200.", "r²SCAN single point, with a search for lower electronic states, in the DFT code, 7 runs (160 to 161 atoms): 826 to 2,451 s each on 16 vCPUs (AMD EPYC, Intel Xeon).", "PBEsol single point, with a search for lower electronic states, in the DFT code, 2 runs (160 to 161 atoms): 29 to 45 s each on one H100.", "RPBE single point, with a search for lower electronic states, in the DFT code, 2 runs (160 to 161 atoms): 28 to 29 s each on one H100."]}